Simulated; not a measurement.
{"material": "amorphous Nb₀.₇Si₀.₃O₂.₃₅ on Ge₇Sn", "family": "amorphous insulators on silicon, germanium and other cubic channels", "design": {"channel": "Ge7Sn", "host": "Nb", "guest": "Si", "share": 0.3, "nitrogen": 0}, "what": "band alignment of amorphous Nb₀.₇Si₀.₃O₂.₃₅ and Ge₇Sn(001), as the mean of 10 stacks", "method": "A stack is periodic, with two abrupt interfaces on Ge₇Sn(001), and has no native oxide, interlayer or hydrogen. No fixed charge is added. The insulator has just enough extra anions to take the electrons of the faces' cut bonds. The channel is an unstrained, ordered cell of eight atoms, and not a random alloy. The insulator was melted and quenched between the faces by the learned potential PET-MAD, with every mass set to 25 u, under restraints that keep the channel whole, its back bonds free of anions, the anions apart and the film unpolarised. Then r²SCAN relaxed it for up to about eight steps at one k-point, with the channel's inner planes held, and lined up the two sides by the potentials at their atoms. The insulator's edges are medians over 6 cells of the glass alone, which PET-MAD quenched and r²SCAN relaxed. They are from PBE0 with 1/ε∞ of exact exchange, in one snapshot of PET-MAD's zero-point and 300 K vibrations. The channel's edges are HSE06's at r²SCAN's lattice, with the valence edge raised as spin–orbit coupling raises r²SCAN's. The code is our DFT code, but for the channel's lattice and spin–orbit shift and the glass's ε∞, which are VASP's. VASP is version 6.6.1, in our patched build r9 for the channel, and our patched build r10 for the permittivity. Stacks and cells of the glass are tested by their structures, with limits of our own, and those that fail are left out of the means. A stack fails if no chain of bonds leads through its insulator, if it holds a molecule of N₂, or if it partly crystallised. A cell of the glass fails for either of the last two reasons, and also counts as partly crystallised if neighbouring cations' bond-order vectors q₆ overlap by over 0.5 on average. One with a bond between two anions is also run in r²SCAN on 2×2×2 k-points, and fails unless it has a gap of at least 0.5 eV there. Any that fail several tests are counted under only one. The method's own check against measurements was made without these tests. In 4 of the 6 cells of the glass that count, the conduction edge passes over a different number of empty levels in the snapshot than at rest, so its shift with the vibrations is partly a change of level. PET-MAD gives forces in two ways, as the gradient of its energy and by a quicker direct prediction, which needn't agree with it. The glass alone was quenched with the gradient. The stacks, and the glasses in the method's own check against measurements, were quenched with the direct forces. On average, the middles of the stacks' films are 82% as dense as the glass. In 1 of the 10 stacks that count, the potential bends inside the channel as if that had lost electrons to the film. The optical permittivity is from r²SCAN in VASP.", "check_against_measurements": {"summary": "This method failed its check, against internal photoemission from one group on 12 channels and photoemission from seven groups on silicon. Between channels, a change in the insulator's conduction edge over the channel's valence edge was 0.68 eV off (root mean square), where 0.5 was allowed and predicting no change gives 0.70. A change of insulator was 0.69 eV off for electrons, against 0.64, and 0.87 for holes, against 0.92. Without silica, both were about twice as far off as predicting no change. Against internal photoemission, the conduction edges of insulators other than silica lay 0.5 eV too low on silicon, on average, and 0.5 eV too high on germanium. Barriers for holes were 0.7 eV too high on average, and Al₂O₃'s and HfO₂'s on silicon 0.9 to 2.3 eV too high. Nine of the alloy channels weren't compared, SiGe among them. The channel's gap, which the barrier for electrons subtracts, is unchecked, as are the density, the permittivity and the bonds.", "properties": {}}, "caveats": ["The potential feels no long-range field, and it sets where the ions near the interface end up, and so the interface's dipole. Melting eight pairs again in r²SCAN moved their mean barriers by up to 0.7 eV, and the standard errors leave that out.", "A stack has a gap if r²SCAN gives it over 0.3 eV at its one k-point. The others are averaged in, and the mean is unsound if they are the majority.", "By our own rule, a cell is partly crystallised if its cations' strongest Bragg peak is over half a perfect crystal's. Glassy ones have 0.15 to 0.4 of it, and some lie between.", "The hybrid's gaps of these glasses can miss those of real films by about 2 eV either way. Silica's is 9.9 eV against a measured 8.9 (Afanas'ev and Stesmans, 2000)."], "caution": "Some of these results are doubtful; see the notes after them.", "percent_of_stacks_with_a_gap": 70.0, "channel_gap_ev": 0.019, "values": {"electron_barrier_ev": 1.661, "hole_barrier_ev": 3.96, "insulator_gap_ev": 5.641, "density_g_cm3": 3.338, "optical_permittivity": 3.371}, "standard_errors_of_sampling": {"electron_barrier_ev": 0.127, "hole_barrier_ev": 0.108, "insulator_gap_ev": 0.085, "density_g_cm3": 0.061, "optical_permittivity": 0.076}, "standard_deviation_between_stacks_ev": 0.337, "with_the_glass_edges_from": {"r2scan": {"electron_barrier_ev": 0.861, "hole_barrier_ev": 2.711}, "hse06": {"electron_barrier_ev": 1.129, "hole_barrier_ev": 3.442}, "dielectric_dependent_pbe0_at_rest": {"electron_barrier_ev": 1.608, "hole_barrier_ev": 4.101}}, "tests_of_the_structures": {"stacks": {"calculated": 10, "passed": 10}, "cells_of_the_glass": {"calculated": 6, "passed": 6}}, "definitions": "The barrier for holes is the channel's valence edge less the insulator's, and that for electrons is the insulator's conduction edge less the channel's. By our own rule, the glass's valence edge passes over one filled level for every 20 anions, which in oxides usually puts it 0.2 to 0.7 eV under the highest, and with nitrogen can put it further. Its conduction edge passes over up to as many empty levels that are spread over fewer than ten atoms.", "notes_on_the_results": {"caveats": ["The channel has next to no gap in this calculation, and any that the real one has would lower the barrier for electrons."]}, "run_times": ["r²SCAN and HSE06 on the channel's crystal in our DFT code (8 atoms): 55 s on 16 vCPUs (Intel Xeon).", "melt and quench of the insulator on the channel with PET-MAD, 10 runs (238 atoms): 558 to 3,204 s each on 16 vCPUs (AMD EPYC, Intel Xeon).", "r²SCAN relaxation of the stack in our DFT code, 10 runs (238 atoms): 328 to 592 s each on 16 vCPUs (AMD EPYC, Intel Xeon).", "melt, quench and vibrations of the glass with PET-MAD, on its energy's gradient, 6 runs (104 atoms): 2,928 to 3,468 s each on 4 vCPUs (AMD EPYC, Intel Xeon).", "r²SCAN relaxation of the glass in our DFT code, 6 runs (104 atoms): 152 to 930 s each on 16 vCPUs (AMD EPYC, Intel Xeon).", "levels of the glass in our DFT code, once with HSE06 and twice with dielectric-dependent PBE0, 6 runs (104 atoms): 268 to 694 s each on 16 vCPUs (AMD EPYC, Intel Xeon)."]}